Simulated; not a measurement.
{"formula": "Sc2O2Se", "space_group": "P6_3/mmc", "property": "lattice thermal conductivity", "of": {"temperature_K": 300}, "method": {"name": "the phonons' Boltzmann equation with three-phonon, four-phonon and isotope scattering, and wave-like tunnelling between branches, on forces from r²SCAN", "program": "The DFT code, phono3py 4.13 and FourPhonon 1.3, with our own scripts for the force constants", "known_error": "In our test of r²SCAN near 300 K on 44 crystals that are bonded in three dimensions, it lay typically 13% above single crystals' measured values and 50% above polycrystals', and one in ten was off by a factor of 2."}, "notes": ["The conductivity is a mean over directions, for the perfect lattice as it is at 0 K, whether or not that survives to this temperature.", "The force constants were fitted to the forces in 68 randomly displaced supercells, with Born charges found by perturbation theory with r²SCAN.", "The strongest bonds set the cubic forces' share, which says little of a loosely held atom.", "The carriers' medians are weighted by the heat that each mode carries, and that of the free path needn't be the product of the other two. These medians follow whichever modes still carry the heat, so more scattering can raise them.", "Branches are counted from the lowest at each wavevector.", "The phonons' mesh has 1,125 wavevectors, and a listed mode's share of the heat is that of all its equivalent wavevectors together. The modes nearest Γ also stand for the longer waves that the mesh misses, so their shares, and those of the lowest frequencies, depend on the mesh.", "Tunnelling between branches is in the conductivity, and is left out of the shares of the heat and of the medians.", "The grains' walls are taken to scatter every phonon. The values by axis within one grain include tunnelling.", "The crystal is taken as perfectly ordered, and any mixing of its elements on one kind of site, as in a solid solution, would usually lower the conductivity, and greatly if their masses differ widely.", "Wavevectors q are in the reciprocal axes of the conventional cell.", "The remaining notes are on the crystal's structure and ground state.", "The gap in r²SCAN is typically 20 to 30% too narrow, by our tests."], "values": {"conductivity_W_per_m_K": 13, "conductivity_by_axis_W_per_m_K": {"a": 14, "b": 14, "c": 13}, "isotopically_pure_conductivity_W_per_m_K": 14, "conductivity_in_100_nm_grains_W_per_m_K": 9.1, "conductivity_by_axis_within_one_100_nm_grain_W_per_m_K": {"a": 9.4, "b": 9.4, "c": 8.6}, "frequency_below_which_heat_is_carried_in_100_nm_grains_cm-1": {"50%": 129, "90%": 259}, "percent_of_heat_by_the_lowest_three_branches_in_100_nm_grains": 42, "lattice_thermal_diffusivity_mm2_per_s": 5.5, "isochoric_heat_capacity_MJ_per_m3_K": 2.39, "heat_carriers": {"median_free_path_nm": 26, "median_speed_km_per_s": 3.5, "median_lifetime_ps": 7.7, "percent_of_heat_capacity_that_carries_half_the_heat": 2.7}, "frequency_below_which_heat_is_carried_cm-1": {"50%": 111, "90%": 232}, "percent_of_heat_by_frequency_cm-1": {"0 to 50": 22, "50 to 100": 23, "100 to 150": 28, "150 to 200": 12, "200 to 250": 7, "250 to 300": 3, "over 300": 4}, "percent_of_heat_by_branch": {"1": 20, "2": 15, "3": 17, "4": 7, "5": 9, "6": 5, "7 to 30": 26}, "modes_that_carry_the_most_heat": [{"branch": 3, "at": "q = (1/15, 0, 0)", "equivalent_wavevectors": 6, "frequency_cm-1": 49, "speed_km_per_s": 6.7, "lifetime_ps": 41, "percent_of_heat": 4.4}, {"branch": 2, "at": "q = (1/15, 0, 1/5)", "equivalent_wavevectors": 12, "frequency_cm-1": 34, "speed_km_per_s": 3.9, "lifetime_ps": 59, "percent_of_heat": 3.3}, {"branch": 1, "at": "q = (1/15, 0, 0)", "equivalent_wavevectors": 6, "frequency_cm-1": 25, "speed_km_per_s": 3.5, "lifetime_ps": 99, "percent_of_heat": 2.8}, {"branch": 3, "at": "q = (1/15, 0, 1/5)", "equivalent_wavevectors": 12, "frequency_cm-1": 63, "speed_km_per_s": 7.0, "lifetime_ps": 14, "percent_of_heat": 2.6}, {"branch": 3, "at": "q = (0, 0, 1/5)", "equivalent_wavevectors": 2, "frequency_cm-1": 38, "speed_km_per_s": 7.2, "lifetime_ps": 81, "percent_of_heat": 2.4}, {"branch": 1, "at": "q = (1/15, 0, 1/5)", "equivalent_wavevectors": 12, "frequency_cm-1": 33, "speed_km_per_s": 3.8, "lifetime_ps": 43, "percent_of_heat": 2.3}, {"branch": 2, "at": "q = (1/15, 0, 0)", "equivalent_wavevectors": 6, "frequency_cm-1": 30, "speed_km_per_s": 4.1, "lifetime_ps": 33, "percent_of_heat": 1.4}, {"branch": 1, "at": "q = (1/15, 0, 2/5)", "equivalent_wavevectors": 12, "frequency_cm-1": 50, "speed_km_per_s": 4.0, "lifetime_ps": 29, "percent_of_heat": 1.3}], "heat_capacity_weighted_anharmonic_linewidth_percent_of_frequency": 1.3, "cubic_forces_at_classical_thermal_displacements_percent_of_harmonic": 14, "four_phonon_percent_of_heat_carrying_phonons_scattering": 4, "tunnelling_percent_of_conductivity": 2}, "structure": {"cell": {"a": 3.581, "c": 12.879}, "sites": [["Sc", "4f", "1/3", "2/3", 0.1022], ["O", "4f", "1/3", "2/3", 0.5633], ["Se", "2b", 0, 0, 0.25]], "relaxed_in": "r²SCAN", "starting_structure": "a calculated one, made by putting other elements into a structure from the Materials Project or the Crystallography Open Database and relaxing it with the learned potential PET-OMat"}, "ground_state": {"method": "r²SCAN", "program": "dft", "energy_above_hull_meV_per_atom": 0, "magnetic_order": "none"}, "notes_on_the_results": {"notes": ["The conductivity would be 5% higher without four-phonon scattering, and 2% lower in the relaxation-time approximation.", "Our own correction for the longest sound waves, which phono3py's mesh samples poorly, gives 8% of the conductivity.", "By the fitted force constants, the lowest optical mode at Γ is 99 cm⁻¹, moving the atoms mostly perpendicular to c, with 77% of its kinetic energy on Sc and 23% on O; and the lowest mode of the waves that double the cell, at A, is 54 cm⁻¹, moving the atoms mostly perpendicular to c, with 47% of its kinetic energy on Sc, 37% on Se and 16% on O. A mode can be low because its atoms are heavy, so these shares needn't show which atom is held most loosely.", "A separate calculation of its harmonic spectrum, by frozen waves, found no imaginary mode at its own wavevectors."]}, "run_times": {"this_property": ["Drawing of randomly displaced supercells: 1 s on 4 vCPUs (AMD EPYC).", "r²SCAN single point, 58 runs: from 10 s (40 atoms, 18 k-points) to 25 s (50 atoms, 24 k-points) on 16 vCPUs (AMD EPYC), summing to 13 min.", "r²SCAN single point, 14 runs (30 atoms): from 21 s (18 k-points) to 31 s (20 k-points) on 4 vCPUs (AMD EPYC), summing to 6.0 min.", "r²SCAN DFPT permittivity and Born charges with their ground state (10 atoms, 192 k-points, further k-points of its own for the field's response): 13 s on 16 vCPUs (AMD EPYC).", "phono3py and FourPhonon, phonon Boltzmann transport with three-phonon scattering and randomly sampled four-phonon processes, after a fit of force constants to given forces (10 atoms, 1,125 three-phonon q-points): 4.8 min on 16 vCPUs (AMD EPYC).", "Together these used 5.2 vCPU-hours."]}}